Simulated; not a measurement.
{"formula": "Ba(AsF6)2", "space_group": "P1", "property": "Pockels effect", "method": {"name": "r²SCAN perturbation theory for χ⁽²⁾, the Raman tensors and the Born charges, and r²SCAN+rVV10 finite displacements for the vibrations at Γ, in a clamped cell at 0 K and at low optical frequency", "program": "The DFT code, with our own scripts for combining those by Veithen, Gonze and Ghosez's formula", "known_error": "In our tests on ten bulk crystals with gaps over 1.5 eV in r²SCAN, a main entry was typically 16% from the measured one and 0.6 to 1.3 times it, but three or four times off against films of AlN and GaN, and other entries were rougher."}, "notes": ["r is in Voigt's notation, with x along a and y in the plane of a and b. Symmetry gives the entries that aren't listed, and all change sign in the inverted crystal.", "Each largest value is over all polarisations of the light and directions of the field. The field's sense, which isn't given, is the one that makes r positive, and its parts' signs follow that.", "A field E changes the refractive index n by −n³rE/2.", "The electrons' and the ions' parts are given for the six largest entries only.", "The remaining notes are on the crystal's structure and ground state.", "The gap of a halide in r²SCAN+rVV10 is typically 25 to 35% too narrow, by our tests."], "values": {"largest_r_pm_per_V": 1.96, "largest_n3r_pm_per_V": 5.7, "largest_n3r_over_the_permittivity_along_the_field_pm_per_V": 1.17, "of_the_largest_r": {"light_polarised": "at θ = 75° from z and φ = −1° from x", "field": "at θ = 87° from z and φ = −89° from x", "electrons_part_pm_per_V": 0.31, "ions_part_pm_per_V": 1.65, "clamped_permittivity_along_the_field": 4.89, "vibrations_that_give_most": [{"frequency_cm-1": 85, "part_pm_per_V": 0.54, "kinetic_energy": "70% on F and 22% on Ba"}, {"frequency_cm-1": 127, "part_pm_per_V": 0.37, "kinetic_energy": "65% on F and 28% on Ba"}]}, "r_pm_per_V": {"r22": -1.87, "r12": 1.83, "r61": 1.61, "r52": 0.47, "r41": 0.43, "r32": 0.17, "r63": 0.17, "r43": -0.1, "r13": -0.08, "r23": 0.07, "r21": -0.05, "r31": -0.05, "r33": 0.03, "r11": 0.03, "r53": -0.03, "r62": -0.03, "r51": -0.01, "r42": -0.01}, "electrons_parts_pm_per_V": {"r22": -0.38, "r12": 0.26, "r61": 0.25, "r52": 0.14, "r41": 0.14, "r32": 0.02}, "ions_parts_pm_per_V": {"r22": -1.49, "r12": 1.58, "r61": 1.36, "r52": 0.33, "r41": 0.29, "r32": 0.15}, "refractive_indices_for_light_polarised": {"at θ = 42° from z and φ = −174° from x": 1.423, "at θ = 48° from z and φ = −6° from x": 1.429, "at θ = 84° from z and φ = 89° from x": 1.436}}, "structure": {"cell": {"a": 4.907, "b": 5.307, "c": 9.556, "alpha": 76.6, "beta": 74.54, "gamma": 62.52}, "sites": [["Ba", "1a", 0, 0, 0], ["As", "1a", 0.4859, 0.5433, 0.2646], ["As", "1a", 0.9002, 0.6747, 0.7371], ["F", "1a", 0.0508, 0.512, 0.9065], ["F", "1a", 0.1001, 0.8836, 0.7138], ["F", "1a", 0.0845, 0.7476, 0.2861], ["F", "1a", 0.2105, 0.407, 0.652], ["F", "1a", 0.4546, 0.4612, 0.0965], ["F", "1a", 0.4509, 0.2412, 0.3538], ["F", "1a", 0.5191, 0.8523, 0.1496], ["F", "1a", 0.5228, 0.6446, 0.4104], ["F", "1a", 0.5892, 0.9331, 0.8489], ["F", "1a", 0.6913, 0.4653, 0.7942], ["F", "1a", 0.7356, 0.8453, 0.5885], ["F", "1a", 0.8889, 0.3548, 0.2093]], "relaxed_in": "r²SCAN+rVV10", "starting_structure": "a guess, made by putting other elements into another crystal's structure, and relaxing or resizing it with learned potentials"}, "ground_state": {"method": "r²SCAN+rVV10", "program": "dft", "energy_above_hull_meV_per_atom": 0, "magnetic_order": "none"}, "notes_on_the_results": {"notes": ["The electrons' response keeps r²SCAN's own gap, which is about 6.5 eV on its k-mesh, though a mesh can miss the band edges. The cell is clamped, as above its acoustic resonances, so the part that a piezoelectric strain adds is left out.", "The product n³r is largest for about the same light and field as r.", "The ratio of n³r to the clamped permittivity along the field is largest for about the same light and field as r."]}, "run_times": {"this_property": ["r²SCAN DFPT Raman tensors and χ⁽²⁾ with their ground state (15 atoms, 24 k-points, 32-point k-mesh for the density and further k-points of its own for the field's response): 39 s on 16 vCPUs (AMD EPYC).", "r²SCAN+rVV10 finite-difference Γ-point phonons with their ground state (15 atoms, 60 k-points): 3.5 min on 16 vCPUs (AMD EPYC).", "r²SCAN DFPT permittivity and Born charges with their ground state (15 atoms, 60 k-points, further k-points of its own for the field's response): 15 s on 16 vCPUs (AMD EPYC).", "Together these used 70 vCPU-minutes."]}}